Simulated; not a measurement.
{"material": "I4₁md NbAs(001) on Fddd TiSi₂(001)", "family": "joints between two conductors", "design": {"substrate": "TiSi2", "film": "NbAs", "fit": 1}, "method": "One abrupt interface between two stoichiometric slabs in vacuum, at 0 K, with the film strained to the substrate. Indices are on the axes of each space group's standard setting. Each crystal was relaxed beforehand in r²SCAN+rVV10 in VASP. The learned potential PET-MAD ranked its faces and endings, and with D3 chose the arrangement, and but for magnetic metals and some other magnets set the film's thinning and inner displacements and each slab's far face, which DFT holds as they are. On earlier builds of our DFT code (PAW, 480 eV, dipole correction), r²SCAN+rVV10 first relaxed up to 6 Å on each side of the interface, and the same atoms of each slab alone, for up to three pairs of endings. The reported pair is the one that then had the highest work of separation less the cost of its two cuts, which is the potential's less what the bare slabs gain in DFT. The (001) of NbAs is cut with its metal outermost. Wherever its bare slab's outer plane isn't yet wholly of As, the method starts that slab again with its outer bilayer slid and turned over, so that each Nb lies over an atom of As in the next bilayer, and each As over one of Nb. The film is then joined to the substrate again. PET-MAD, with D3, tries 48 placings of the two relaxed slabs as rigid bodies, and r²SCAN+rVV10 relaxes the best. That cell ends 0.80 J/m² above the first, so the first is reported. In the reported joined cell, NbAs's outer plane is still wholly of Nb. The other bare slab is the search's own, and may not be its lowest.", "check_against_measurements": {"summary": "The works were compared with published values for 30 pairs. The 6 pairs of solid elements, whose values rest on estimated surface energies, were 0.27 J/m² off (root mean square), but the 24 of a metal on a carbide, nitride or boride, mostly measured as liquid drops and then raised by 28% (the median by which the solid metals' calculated surface energies exceed their liquids' measured surface tensions), were 1.3 J/m² too high on average, and their differences hardly beat predicting none (1.15 against 1.26 J/m²). The work functions of 41 faces, nearly all of elements, were 0.31 eV off, and 0.11 eV too low on average. Works between other compounds, and the distance, are unchecked. About a fifth of the library was added after this comparison: most of its magnets, ordered alloys and semimetals, every crystal of over 24 atoms, and those with Pr, Nd or a noble gas.", "properties": {"work of separation": {"bar": "missed, with an error in a change of 1.18 J/m², against a bar of 0.45 and 1.44 for predicting no change", "least_change_taken_as_resolved": "1.45 J/m²"}, "contact potential": {"bar": "missed, with an error in a change of 0.41 eV, against a bar of 0.30 and 0.82 for predicting no change", "least_change_taken_as_resolved": "0.45 eV"}}}, "warnings": ["Nothing tests how far the two crystals would react in time, or whether this interface could be grown. Other faces, endings or oxygen contents can give very different values."], "caution": "Some of these results are doubtful; see the notes after them.", "substrate": {"formula": "TiSi2", "space_group": "Fddd", "lattice_lengths_A": [4.777, 8.226, 8.508], "face": "(001)", "cells_in_the_ending": 1, "outer_planes_before_relaxing": "TiSi₂, TiSi₂ at 2.1 Å", "on_the_relaxed_bare_face": "each element's outermost atom lies at a depth of 0.0 Å for Ti and 0.0 Å for Si", "bare_work_function_eV": 3.65}, "film": {"formula": "NbAs", "space_group": "I4_1md", "lattice_lengths_A": [3.454, 3.454, 11.718], "face": "(001)", "cells_in_the_ending": 1, "outer_planes_before_relaxing": "Nb, As at 1.0 Å, Nb at 2.9 Å", "on_the_relaxed_bare_face": "each element's outermost atom lies at a depth of 0.0 Å for As and 1.0 Å for Nb", "note": "The lattice lengths are the unstrained crystal's, and the bare levels the strained film's.", "bare_work_function_eV": 4.45}, "fit": "5 cells of NbAs(001) on 3 of TiSi₂(001), with [1-10] along [100], in 58.9 Å² and 94 atoms; the film is strained by +1.1% and −2.2% in the plane and +0.7% along its normal", "values": {"work_of_separation_J_per_m2": 2.45, "shortest_distance_across_A": 2.5, "contact_potential_eV": 0.8}, "standard_errors": {}, "definitions": {"work_of_separation_J_per_m2": "The energy to part the interface into two relaxed slabs, with the film still strained.", "shortest_distance_across_A": "The shortest distance between an atom of the substrate and one of the film.", "contact_potential_eV": "The film's work function less the substrate's, on the bare faces that join."}, "search": ["the learned potential PET-MAD, with D3's dispersion, relaxed 32 placings, and has a work of separation of 4.66 J/m² for this one, against its own bare slabs", "TiSi₂ ends, before relaxing and in one cell of its face, in TiSi₂, TiSi₂ at 2.1 Å", "NbAs ends, before relaxing and in one cell of its face, in Nb, As at 1.0 Å, Nb at 2.9 Å"], "other_endings": [], "bonding": "shortest distance across 2.50 Å (Nb–Si, the film's atom first); contacts within 1.17 times their covalent radii and 0.7 Å of both atoms' shortest: Nb–Si 17.0 per nm² at 2.50–2.95 Å, Nb–Ti 10.2 per nm² at 2.65–3.28 Å, As–Ti 3.4 per nm² at 3.19–3.21 Å", "structure": {"cell_A": [[-2.399, 4.131, 0.0], [-9.471, -8.262, 0.0], [0.0, 0.0, 35.84]], "symbols": "Ti Si Si Ti Si Si Ti Si Si Ti Si Si Ti Si Si Ti Si Si Ti Si Si Ti Si Si Ti Si Si Ti Si Si Ti Si Si Ti Si Si Ti Si Si Ti Si Si Ti Si Si Ti Si Si Ti Si Si Ti Si Si As Nb As Nb As Nb As Nb As Nb As Nb As Nb As Nb As Nb As Nb As Nb As Nb As Nb As Nb As Nb As Nb As Nb As Nb As Nb As Nb", "substrate_atoms": 54, "positions_from_the_learned_potential_A": [[-4.76, -0.0, 6.68], [-4.73, -2.64, 6.7], [-2.38, -1.49, 6.7], [-4.74, -4.13, 8.78], [-4.78, -1.38, 8.81], [-4.74, 1.38, 8.81], [-3.56, -2.07, 10.91], [-1.16, -0.66, 10.91], [-5.96, -3.47, 10.91], [-3.56, 2.06, 13.02], [-5.97, 0.66, 12.98], [-3.5, -0.68, 13.0], [-4.74, -0.01, 15.04], [-4.71, -2.78, 15.03], [-2.37, -1.41, 15.14], [-2.35, -0.1, 17.31], [-4.68, -1.4, 17.02], [-4.82, 1.31, 17.21], [-0.0, -0.0, 6.68], [-2.38, 1.49, 6.7], [-9.5, -5.62, 6.7], [-2.38, -0.0, 8.78], [-2.42, 2.75, 8.81], [-9.45, -6.89, 8.81], [-1.2, 2.07, 10.91], [-8.28, -4.79, 10.91], [-3.6, 0.66, 10.91], [-8.3, -6.18, 13.04], [-1.21, 0.66, 13.05], [-10.65, -4.78, 13.05], [-9.48, -8.25, 15.19], [-2.34, 1.4, 15.17], [-9.54, -5.5, 15.19], [-9.55, -4.0, 17.34], [-2.39, 2.59, 17.39], [-9.56, -6.73, 17.37], [-7.12, -4.13, 6.68], [-9.49, -2.64, 6.7], [-7.14, -1.49, 6.7], [-9.49, -4.13, 8.78], [-7.14, -5.51, 8.81], [-7.09, -2.76, 8.81], [-8.31, -2.07, 10.91], [-5.92, -0.66, 10.91], [-10.71, -3.47, 10.91], [-5.94, -2.07, 12.98], [-8.37, -3.46, 13.03], [-5.9, -4.8, 13.01], [-7.11, -4.11, 15.13], [-9.48, -2.69, 15.21], [-7.15, -1.42, 15.08], [-7.08, -0.06, 17.13], [-7.14, -5.38, 17.33], [-6.94, -2.72, 17.24], [-8.29, -3.33, 29.16], [-7.09, -5.4, 28.22], [-8.76, -4.99, 26.22], [-6.63, -3.75, 25.24], [-7.06, -5.42, 23.28], [-8.26, -3.37, 22.34], [-9.89, -3.11, 20.41], [-7.93, -1.74, 19.37], [-4.03, -0.86, 29.16], [-5.23, 1.21, 28.22], [-4.49, -2.51, 26.22], [-2.36, -1.27, 25.24], [-5.26, 1.23, 23.27], [-4.06, -0.82, 22.28], [-5.74, -0.41, 20.27], [-3.58, 1.0, 19.45], [-4.96, -4.16, 29.16], [-6.16, -2.1, 28.22], [-7.83, -1.69, 26.22], [-5.69, -0.45, 25.24], [-6.15, -2.1, 23.27], [-4.95, -4.17, 22.28], [-6.62, -3.75, 20.34], [-4.48, -2.45, 19.28], [-9.23, -6.64, 29.16], [-10.43, -4.58, 28.22], [-0.22, -0.03, 26.22], [-9.96, -2.93, 25.24], [-10.41, -4.61, 23.3], [-9.2, -6.69, 22.35], [-1.42, 2.03, 20.45], [-8.69, -5.2, 19.5], [-3.09, 2.45, 29.16], [-1.89, 0.38, 28.22], [-3.56, 0.79, 26.22], [-1.43, 2.03, 25.24], [-1.93, 0.4, 23.29], [-3.13, 2.49, 22.33], [-2.41, -1.11, 20.35], [-0.19, -0.02, 19.5]], "relaxed_positions_A": [[-4.76, -0.0, 6.68], [-4.73, -2.64, 6.7], [-2.38, -1.49, 6.7], [-4.74, -4.13, 8.78], [-4.78, -1.38, 8.81], [-4.74, 1.38, 8.81], [-3.56, -2.07, 10.91], [-1.16, -0.66, 10.91], [-5.96, -3.47, 10.91], [-3.57, 2.06, 13.04], [-5.96, 0.66, 12.98], [-3.51, -0.69, 13.02], [-4.76, -0.01, 15.08], [-4.73, -2.8, 15.04], [-2.38, -1.42, 15.18], [-2.38, -0.12, 17.35], [-4.67, -1.45, 17.04], [-4.8, 1.3, 17.26], [-0.0, -0.0, 6.68], [-2.38, 1.49, 6.7], [-9.5, -5.62, 6.7], [-2.38, -0.0, 8.78], [-2.42, 2.75, 8.81], [-9.45, -6.89, 8.81], [-1.2, 2.07, 10.91], [-8.28, -4.79, 10.91], [-3.6, 0.66, 10.91], [-8.31, -6.19, 13.06], [-1.22, 0.66, 13.06], [-10.67, -4.78, 13.06], [-9.49, -8.25, 15.24], [-2.37, 1.4, 15.22], [-9.54, -5.5, 15.23], [-9.56, -3.98, 17.37], [-2.45, 2.52, 17.44], [-9.54, -6.67, 17.41], [-7.12, -4.13, 6.68], [-9.49, -2.64, 6.7], [-7.14, -1.49, 6.7], [-9.49, -4.13, 8.78], [-7.14, -5.51, 8.81], [-7.09, -2.76, 8.81], [-8.31, -2.07, 10.91], [-5.92, -0.66, 10.91], [-10.71, -3.47, 10.91], [-5.95, -2.07, 12.99], [-8.37, -3.46, 13.04], [-5.91, -4.8, 13.01], [-7.11, -4.1, 15.15], [-9.49, -2.68, 15.23], [-7.15, -1.43, 15.1], [-7.08, -0.06, 17.16], [-7.15, -5.38, 17.36], [-6.96, -2.73, 17.3], [-8.27, -3.31, 29.26], [-7.08, -5.38, 28.31], [-8.74, -4.97, 26.32], [-6.61, -3.73, 25.33], [-7.04, -5.41, 23.36], [-8.24, -3.35, 22.4], [-9.87, -3.11, 20.44], [-7.91, -1.7, 19.43], [-4.01, -0.83, 29.26], [-5.21, 1.23, 28.31], [-4.47, -2.49, 26.32], [-2.34, -1.25, 25.33], [-5.24, 1.25, 23.35], [-4.04, -0.8, 22.35], [-5.72, -0.4, 20.32], [-3.56, 1.04, 19.51], [-4.94, -4.14, 29.26], [-6.14, -2.07, 28.31], [-7.81, -1.66, 26.32], [-5.67, -0.42, 25.33], [-6.13, -2.08, 23.35], [-4.94, -4.15, 22.35], [-6.6, -3.72, 20.39], [-4.47, -2.46, 19.32], [-9.21, -6.62, 29.26], [-10.41, -4.55, 28.31], [-0.2, -0.01, 26.32], [-9.94, -2.9, 25.33], [-10.39, -4.58, 23.39], [-9.18, -6.66, 22.42], [-1.39, 2.05, 20.5], [-8.67, -5.19, 19.55], [-3.07, 2.47, 29.26], [-1.87, 0.41, 28.31], [-3.54, 0.82, 26.32], [-1.41, 2.05, 25.33], [-1.91, 0.43, 23.38], [-3.1, 2.51, 22.4], [-2.4, -1.07, 20.39], [-0.17, -0.01, 19.5]], "largest_force_eV_per_A": 0.034}, "notes_on_the_results": {"warnings": ["Alone, the slab of NbAs has rearranged, moving an atom of Nb by 2.1 Å. Its bare levels are that slab's, and the work is measured against it.", "The new slab is one more start, and not a search of the face's reconstructions, and the second joined cell is one more placing. A lower joined cell would have a higher work, and could have another line-up and dipole. The comparison with measurements had each search's own bare slabs and joined cell, so it doesn't test a work that is found this way."]}, "run_times": ["structure search with the learned potential PET-MAD and D3 (94 atoms): 198 s on 16 vCPUs (AMD EPYC).", "r²SCAN+rVV10 relaxation of a slab in our DFT code, 3 runs (40 to 94 atoms): 80 to 144 s each on 16 vCPUs (Intel Xeon).", "r²SCAN+rVV10 single point of a slab in our DFT code, 3 runs (40 to 94 atoms): 35 to 279 s each on 16 vCPUs (AMD EPYC, Intel Xeon).", "r²SCAN+rVV10 single point of a slab in our DFT code, 2 runs (94 atoms): 185 to 203 s each on 16 vCPUs (AMD EPYC).", "r²SCAN+rVV10 single point of a slab in our DFT code, 3 runs (40 to 54 atoms): 44 to 61 s each on 8 vCPUs (AMD EPYC).", "r²SCAN+rVV10 relaxation of a slab in our DFT code (40 atoms): 94 s on 8 vCPUs (Intel Xeon).", "search of a film's placings with the learned potential PET-MAD and D3 (94 atoms): 61 s on 16 vCPUs (Intel Xeon).", "r²SCAN+rVV10 relaxation of a slab in our DFT code (94 atoms): 366 s on 16 vCPUs (AMD EPYC)."]}